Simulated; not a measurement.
{"formula": "RhSi3P3", "space_group": "P1", "property": "refractive index and optical absorption", "method": {"name": "r²SCAN by independent particles, moved to HSE06's gap, without excitons, local fields, phonons or spin–orbit coupling", "program": "dft", "known_error": "In our tests on 54 crystals with direct gaps over 1.2 eV, it missed the refractive index measured below the gap by 3% on average, while Abbe numbers were about a quarter too high, and absorption near the edge was often only half the measured."}, "notes": ["The onsets share the error of HSE06's gap. In our tests on 13 compounds of Ru, Rh or Os without moments, to which it gave under 2.3 eV, HSE06's gap was always wider than the measured one, by 0.35 eV on average.", "Coordinates of k are in the reciprocal axes of the conventional cell."], "caution": "The crystal's structure or ground state is in some doubt; see the notes after the results.", "structure": {"cell": {"a": 4.895, "b": 4.915, "c": 5.513, "alpha": 108.88, "beta": 108.25, "gamma": 94.96}, "sites": [["Rh", "1a", 0, 0, 0], ["Si", "1a", 0.4031, 0.4073, 0.134], ["Si", "1a", 0.5843, 0.5987, 0.8643], ["Si", "1a", 0.7112, 0.1564, 0.6594], ["P", "1a", 0.1497, 0.7062, 0.6484], ["P", "1a", 0.2917, 0.8369, 0.3525], ["P", "1a", 0.8386, 0.2897, 0.3452]], "relaxed_in": "r²SCAN", "starting_structure": "a calculated one from the Alexandria database"}, "values": {"refractive_index_at_long_wavelengths": 4.01, "electronic_permittivity": 16.1, "refractive_index_at_589_nm": 5.38, "refractive_index_at_589_nm_by_polarisation": {"at 32° from b": 4.8, "at 58° from a": 5.19, "at 23° from c": 6.13}, "birefringence_at_long_wavelengths": 0.437, "birefringence_at_589_nm": 1.326, "abbe_number": null, "onset_of_direct_absorption_at_1_per_μm_eV": 1.6, "onset_above_band_gap_eV": 0.32, "onset_of_direct_absorption_at_10_per_μm_eV": 1.94, "direct_absorption_at_589_nm_per_μm": 24, "efficiency_of_an_ideal_solar_cell_0.5_μm_thick_by_direct_absorption_percent": 23.2}, "ground_state": {"method": "r²SCAN", "program": "dft", "energy_above_hull_meV_per_atom": 115, "magnetic_order": "none"}, "notes_on_the_results": {"notes": ["Every transition is moved up by 0.35 eV, which makes the least direct gap 1.50 eV, as in HSE06. The band gap in HSE06 is 1.29 eV, and without phonons nothing is absorbed between the two.", "The transition across r²SCAN's least direct gap, at the zone-boundary point k = (0.5, 0, −0.5), is weak: its Kane energy 2|p|²/m is 0.95 eV, as a mean over polarisations. The first transition at that point whose mean Kane energy is 1 eV or more lies 1.04 eV higher.", "Some polarisation reaches 1 per μm at 1.52 eV, and at 1.84 eV all of them do, a spread of 0.31 eV. The first polarisation lies at 62° from a and the last at 31° from b, 89° apart.", "Up to 8 eV, the mean ε₂, smoothed by 0.1 eV, has peaks of 19 at 2.6 eV and 20 at 4.7 eV.", "Light of 589 nm lies above the direct gap, so the index there is the real part of a complex one, which we haven't tested and which can change fast with the wavelength. The mean index doesn't rise from 656 nm to 486, where it is 5.35 and 4.70, so it has no Abbe number.", "Sunlight (AM1.5G) offers 36.2 mA/cm² above the band gap of 1.29 eV, of which a film 500 nm thick on a mirror, with no reflection at its front, absorbs 25.7 by direct transitions. With only the radiative loss of a perfect absorber with that gap, a film's efficiency would be 23.2%.", "The remaining notes are on the crystal's structure and ground state.", "The crystal lies 115 meV per atom above another structure of this formula, one from our own calculations in space group Cm.", "At its size, the gap in r²SCAN is typically 20 to 40% too narrow, by our tests, and can be under half the real one."]}, "run_times": {"this_property": ["HSE06 single point with band energies (7 atoms, 160 k-points, bands at 10 k-points): 23 s on 16 vCPUs (AMD EPYC).", "r²SCAN single point with independent-particle optics (7 atoms, 294 k-points, 52 bands, k·p interpolation between the k-points): 47 s on 4 vCPUs (AMD EPYC).", "r²SCAN single point with independent-particle optics (7 atoms, 294 k-points, 1 k-point for the optics, 16 empty bands): 28 s on 4 vCPUs (AMD EPYC).", "Together these used 11 vCPU-minutes."]}}